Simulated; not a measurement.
{"formula": "Pd8AgSn2", "space_group": "Immm", "property": "optical response and colour of a metal", "method": {"name": "r²SCAN", "program": "dft", "known_error": "In our tests on 21 metals, its reflectance near 633 nm missed the measured one by 4 percentage points in the median, but by 19 to 28 in copper, TiN and AuAl₂, and in an earlier test by 38 in VN."}, "notes": ["The spectrum is that of independent particles, without local fields or spin–orbit coupling. The free electrons' damping isn't calculated, but taken as 0.1 eV. The transitions between bands are smeared by 0.1 eV, and their lifetimes, which would smooth peaks and dips, are left out.", "A reflectance is a flat surface's at normal incidence, and the colour is that of its mirror reflection in daylight. They and ε are means over polarisations. The film is free-standing and has that mean ε, and the sunlight is AM1.5G. The sphere is far smaller than the wavelength, and a value for a range is a mean over photon energy.", "The lowest plasmon is taken as the first energy at which ε₁ rises through zero with an ε₂ under 2, or under 5 if that zero is sharp."], "values": {"unscreened_plasma_energy_of_free_electrons_eV": 4.68, "least_unscreened_plasma_energy_over_polarisations_eV": 4.4, "polarisation_of_plasmon_and_onset": "along a", "lowest_plasmon_eV": null, "interband_onset_eV": null, "reflectance_percent": {"450 nm": 56, "550 nm": 60, "633 nm": 63, "650 nm": 63}, "permittivity_at_633_nm": {"ε1": -8.5, "ε2": 18}, "interband_ε2": {"0.5 eV": 96, "0.75 eV": 45, "1 eV": 30, "1.25 eV": 27, "1.5 eV": 25, "2 eV": 17, "3 eV": 9.3, "5 eV": 4.8}, "plasmonic_quality_−ε1/ε2_at_633_nm": 0.48, "colour_CIELAB": {"L*": 82, "a*": 1, "b*": 4, "C*": 4}, "sunlight_absorbed_by_an_opaque_piece_percent": 35, "daylight_through_a_10_nm_film_percent": 27, "width_of_hyperbolic_range_eV": 0.0, "absorption_of_a_small_sphere_in_water_um2_per_um3": {"400 to 700 nm": 21, "700 to 1350 nm": 4.9}, "mean_interband_ε2_from_800_to_2500_nm": 40}, "structure": {"cell": {"a": 4.168, "b": 7.267, "c": 12.021}, "sites": [["Pd", "4g", 0, 0.2909, 0], ["Pd", "4i", 0, 0, 0.1529], ["Pd", "8l", 0, 0.2295, 0.3404], ["Ag", "2b", 0, 0.5, 0.5], ["Sn", "4j", 0.5, 0, 0.3146]], "relaxed_in": "r²SCAN", "starting_structure": "a calculated one from the Alexandria database"}, "ground_state": {"method": "r²SCAN", "program": "dft", "energy_above_hull_meV_per_atom": 43, "magnetic_order": "none"}, "notes_on_the_results": {"notes": ["The free electrons' plasma energy is 4.68 eV (5.1 along a, 4.5 along b and 4.4 along c). The plasmon is given for light polarised along a, where the crystal conducts best. That polarisation's ε₁ first rises through zero at 6.33 eV, but with an ε₂ of 3.8 that is too damped to count as a plasmon. With such a loss a zero counts only if its width is under a fifth of its energy, and this one's width is more than that energy. That polarisation has no plasmon up to 24 eV.", "For light polarised along a, the ε₂ of the transitions between bands is already over 1 at 0.3 eV, the lowest energy that is looked at, so no onset is given.", "At 633 nm, depending on the polarisation, it reflects 64% along a, 60% along b and 65% along c, a contrast of 5 points.", "The absorption of a small sphere of it in water has no strong, clear peak between 0.5 and 5 eV, but rises to 79 μm² per μm³ by 5 eV. The sphere's plasmon needs ε₁ near −3.5 and a small ε₂.", "From 6.27 eV to 6.85 eV, ε₁ is negative for one polarisation and positive for another, and that is the widest of several such stretches. But to count as hyperbolic it has to be larger in size than ε₂ in both, and no such range is 0.05 eV wide. Within that stretch it comes nearest at 6.60 eV, where ε is 0.19 + 3.7i along a, −0.24 + 4.0i along b and 0.14 + 3.7i along c."]}, "run_times": {"this_property": ["r²SCAN single point with independent-particle optics (11 atoms, 324 k-points, 162-point k-mesh for the optics, 192 bands, k·p interpolation between the k-points): 4.7 min on 4 vCPUs (Intel Xeon)."]}}